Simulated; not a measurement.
{"formula": "LuNiB4", "space_group": "Pbam", "property": "relaxed structure and formation energy", "method": {"name": "r²SCAN", "program": "dft", "known_error": "On alloys and other crystals with few anions or none in our tests, it missed measured formation enthalpies by 0.05 eV per atom and volumes by 1.5% on average. Its competing phases and elements may have used any of our builds. Put on one zero, their energies agreed within 0.13 meV per atom in nine of ten, but about one magnetic run in fifty ended in another state."}, "notes": ["A learned potential took the relaxation's first steps, and DFT finished it. No distortion of lower symmetry was looked for, except any that an order of spins or orbitals brings, so the crystal may be unstable against one.", "The hull is built from a list of measured and predicted phases of these elements, in the same method. Most of those were relaxed by a learned potential and then loosely by DFT, which in a few left the potential's cell as it was.", "In our tests the cohesive energies of 22 transition metals missed by 0.4 eV per atom on average, and a compound carries its elements' errors in proportion.", "The states at the Fermi level are averaged over about 0.1 eV.", "A label such as B1 counts that element's sites, in the structure's order.", "The formation energy is relative to hcp Lu (ferromagnetic in r²SCAN, unlike the real metal; the moments lower that metal by about 25 meV per Lu atom), ferromagnetic fcc Ni and α-rhombohedral B."], "structure": {"cell": {"a": 5.837, "b": 11.321, "c": 3.337}, "sites": [["Lu", "4g", 0.1271, 0.1503, 0], ["Ni", "4g", 0.1338, 0.4117, 0], ["B", "4h", 0.0218, 0.6921, 0.5], ["B", "4h", 0.114, 0.5477, 0.5], ["B", "4h", 0.1364, 0.9672, 0.5], ["B", "4h", 0.2138, 0.8144, 0.5]], "relaxed_in": "r²SCAN", "before_relaxation": {"source": "a calculated one from the Materials Project", "space_group": "Pbam", "cell": {"a": 5.838, "b": 11.313, "c": 3.341}, "sites": [["Lu", "4g", 0.127, 0.15, 0], ["Ni", "4g", 0.1334, 0.4117, 0], ["B", "4h", 0.0215, 0.6919, 0.5], ["B", "4h", 0.1142, 0.5475, 0.5], ["B", "4h", 0.1365, 0.9672, 0.5], ["B", "4h", 0.2142, 0.8146, 0.5]]}}, "values": {"formation_energy_eV_per_atom": -0.595, "energy_above_hull_meV_per_atom": 0, "cohesive_energy_eV_per_atom": 6.22, "band_gap_eV": 0.0, "states_at_fermi_level_per_eV_per_atom": 0.29, "unenhanced_sommerfeld_coefficient_mJ_per_K2_per_mol_of_atoms": 0.69, "density_g_per_cm3": 8.34, "volume_Å3_per_atom": 9.19, "magnetic_order": "none", "dimensions_of_bonding": 3, "is_polar": false, "nearest_neighbours_Å": {"B–B": 1.71, "Ni–B": 2.19, "Lu–B": 2.53}, "neighbours": {"Lu": "14 B at 2.53 to 2.68 Å, 4 Ni (2 at 2.96 and 2 at 3.04 Å) and 2 Lu at 3.34 Å", "Ni": "10 B at 2.19 to 2.27 Å, 1 Ni at 2.54 Å and 4 Lu (2 at 2.96 and 2 at 3.04 Å)", "B1": "3 B (1 at 1.72, 1 at 1.78 and 1 at 1.80 Å), 2 Ni at 2.23 Å and 4 Lu (2 at 2.59 and 2 at 2.68 Å)", "B2": "3 B (1 at 1.71 and 2 at 1.72 Å), 4 Ni (2 at 2.26 and 2 at 2.27 Å) and 2 Lu at 2.53 Å", "B3": "3 B (1 at 1.72, 1 at 1.76 and 1 at 1.79 Å), 2 Ni at 2.23 Å and 4 Lu (2 at 2.63 and 2 at 2.66 Å)", "B4": "3 B (1 at 1.78, 1 at 1.79 and 1 at 1.80 Å), 2 Ni at 2.19 Å and 4 Lu (2 at 2.63 and 2 at 2.66 Å)"}, "lowest_mixture_of_other_formulas": [{"formula": "Lu4NiB14", "space_group": "P4/mnc", "share_of_atoms": 0.757, "formation_energy_eV_per_atom": -0.666, "structure_is_by_analogy": true}, {"formula": "Ni4B3", "space_group": "Pnma", "share_of_atoms": 0.203, "formation_energy_eV_per_atom": -0.283, "structure_is_from": "the Materials Project"}, {"formula": "Lu2Ni3B6", "space_group": "Cmmm", "share_of_atoms": 0.04, "formation_energy_eV_per_atom": -0.63, "structure_is_from": "the Materials Project"}], "energy_above_that_mixture_meV_per_atom": -8}, "notes_on_the_results": {"notes": ["Another structure of this formula, one built by analogy with a form of ErNiB₄, in space group I4/mmm, lies 2 meV per atom below the crystal, which counts as a tie, and its volume is about 5% larger.", "The relaxed crystal is itself among the listed phases, one from the Materials Project, and the Materials Project or the COD lists a sample in its space group.", "No lower state came from starting with parallel or opposed spins."]}, "run_times": {"relaxation_and_ground_state": ["r²SCAN single point, 3 runs (24 atoms): from 20 s (162 k-points, light settings) to 25 s (40 k-points, spin-polarised) on 4 vCPUs (AMD EPYC), summing to 66 s.", "r²SCAN single point, 9 runs: from 13 s to 33 s (both of those: 24 atoms, 162 k-points, spin-polarised, light settings) on 16 vCPUs (AMD EPYC), summing to 2.9 min.", "r²SCAN relaxation (24 atoms, 180 k-points, 5 steps): 15 s on 16 vCPUs (AMD EPYC).", "r²SCAN single point with band energies (24 atoms, 216 k-points, bands at 176 k-points): 20 s on 16 vCPUs (AMD EPYC).", "Together these used 60 vCPU-minutes."]}}